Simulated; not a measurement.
{"material": "amorphous SiO₂/largely crystalline HfO₂ with an oxide layer of 75% Sc and 25% Ba", "family": "dipole layers between amorphous silica and largely crystalline hafnia", "design": {"dopant": "Ba", "codopant": "Sc", "share": 75}, "added_cations_1e14_per_cm2": {"Ba": 1.81, "Sc": 5.44}, "method": "Learned potentials made this structure. NEP89 quenched the two films, and PET-MAD relaxed them, and then, with every mass set to 25 u, melted the middle of the stack at 5000 K, held it at 3200 K for 4.5 ps, cooled it to 1400 K in 9 ps and then to 100 K, and relaxed it. r²SCAN at 500 eV (PAW, Γ point, dipole correction) then relaxed it for up to 12 steps, towards 0.12 eV/Å. Atoms tagged 0 stayed where the potentials put them, and those tagged 2 moved as one body. The undoped stacks' and crystalline oxides' values were calculated beforehand in the DFT code, with the same PAW files. A threshold shift is the vacuum step of a blank, which is the same stack with a layer of HfO₂, less this stack's.", "check_against_measurements": "This method missed its check: for six elements, differences between mean shifts were 0.32 V off, where 0.25 was allowed and predicting no change gives 0.44. That supports a large change's direction, and not its size. The other quantities are unchecked. No measured shift was compared for Ba. Measured with Sc alone, in other stacks: −0.05 V for a whole film of its oxide, with fixed charge taken out (Adachi et al., ECS Transactions 11(4), 157, 2007).", "limits": "There is no silicon channel, gate metal or fixed charge, and the layer was put at the interface by hand. The potentials have no explicit long-range electrostatics. PET-MAD's energies favour large dipoles more than r²SCAN's do, so it probably exaggerates differences between layers. The slab's free faces can set its gap. The melt's height is fixed by an assumed volume for each oxide, which the added thickness mostly repeats.", "note": "This is one small glass. Its step scatters from glass to glass by 0.6 to 1.2 V, depending on the layer, so only the mean of many is a prediction. A state's shares are as the DFT code divides it among the atoms, and another division would give other shares.", "zero_of_the_shifts": "The blank only adds HfO₂ to HfO₂, which should shift nothing, yet its vacuum step lies 0.26 ± 0.05 V from that of the stack with no layer, for an unknown cause. So the zero of these shifts is unsure by about that much, and those from the blank were mostly more negative than the measured ones.", "threshold_shift_of_all_cells_V": {"mean": -0.555, "standard_error": 0.081, "cells": 128, "mean_from_the_stack_with_no_layer": -0.291}, "r2SCAN": {"vacuum_step_hafnia_less_silica_eV": -0.61, "slab_gap_eV": 4.105, "highest_filled_state_shares": {"O": 0.94, "Si": 0.04, "Hf": 0.0, "Sc": 0.0, "Ba": 0.02}, "lowest_empty_state_shares": {"O": 0.4, "Si": 0.0, "Hf": 0.6, "Sc": 0.0, "Ba": 0.0}, "threshold_shift_V": -1.05, "largest_force_left_eV_per_angstrom": 0.082, "dopants": {"Ba": {"effective_coordination_number": 5.01, "oxygen_bond_angstrom": 2.698, "share_of_its_oxygens_on_Si": 0.75, "share_of_its_oxygens_on_Hf": 0.25}, "Sc": {"effective_coordination_number": 4.61, "oxygen_bond_angstrom": 2.04, "share_of_its_oxygens_on_Si": 0.33, "share_of_its_oxygens_on_Hf": 0.67}}, "Si_O_Si_bridges": 42, "oxygens_on_one_Si": 12, "O_O_bonds": 0}, "structure_from_the_learned_potentials": {"cell_angstrom": [10.5, 10.5, 29.0], "elements": "O O O O O O Si O O O O Si O Si O O O O O O Si Si O O O Si O O Si Si O O Si O O O Si Si O O O Si O Si O Si O O O O O Si Si Si O O Si Si O Si O Si O Si O O O Si O O O Si O Hf Hf O O Hf O Hf Hf O O Hf O O Hf O O O O O Hf Hf Hf O O O O O O Hf O Hf O O O Hf O Hf O Hf Hf Hf O O Hf O O O O O O Hf O O O O O O O O Hf O O O Hf Hf O O Hf Hf O O Sc O O Ba O O O Sc Sc Sc O O O O Sc Sc O O Ba", "tags": "0111001010010010101010111001010000101100101101000110011100100100110111011222112211222222211111112221222212221112211111212111122211211221212221111111111111111111111", "positions_angstrom": [[5.513, 0.102, 5.578], [9.494, 0.657, 9.803], [10.282, 6.277, 12.163], [6.12, 6.827, 10.422], [1.048, 9.253, 6.342], [4.401, 6.578, 8.466], [4.367, 3.502, 9.734], [0.268, 1.223, 5.537], [8.768, 3.353, 13.535], [9.171, 1.807, 7.523], [7.974, 6.078, 5.409], [8.1, 5.28, 16.442], [6.774, 4.021, 6.387], [9.333, 6.546, 8.151], [6.976, 2.157, 12.034], [2.059, 8.61, 8.656], [9.779, 8.75, 10.871], [5.366, 3.629, 8.469], [9.519, 6.47, 9.749], [2.837, 3.448, 9.029], [5.126, 7.656, 9.417], [8.251, 4.642, 6.188], [4.455, 4.807, 10.717], [6.609, 4.888, 12.299], [0.854, 4.186, 13.427], [6.03, 10.327, 8.592], [4.247, 4.987, 6.424], [6.402, 0.313, 10.065], [10.263, 1.562, 8.676], [2.439, 8.652, 10.21], [8.074, 7.434, 7.596], [4.642, 2.486, 6.17], [9.298, 1.867, 5.903], [9.106, 3.44, 5.466], [0.063, 0.595, 12.112], [2.879, 0.58, 6.077], [5.812, 1.196, 11.377], [1.167, 5.367, 12.436], [4.71, 0.629, 8.052], [7.489, 8.835, 5.482], [6.96, 5.243, 15.302], [4.408, 0.924, 6.462], [1.488, 7.438, 10.73], [1.709, 0.722, 11.99], [7.22, 0.104, 7.539], [3.636, 6.819, 13.799], [5.75, 8.758, 8.355], [9.016, 5.047, 7.577], [2.831, 7.26, 6.521], [1.961, 2.12, 11.195], [2.097, 10.023, 10.949], [1.318, 0.357, 6.458], [1.547, 7.996, 7.248], [1.652, 3.296, 10.152], [2.301, 6.309, 13.035], [1.395, 4.678, 10.954], [7.268, 7.373, 6.163], [4.265, 6.544, 6.844], [8.221, 10.269, 12.219], [5.257, 3.793, 6.856], [1.049, 0.831, 7.995], [5.497, 5.753, 11.551], [5.643, 7.14, 6.202], [7.098, 10.354, 5.927], [4.74, 2.222, 10.621], [4.014, 8.354, 10.367], [0.276, 7.023, 7.531], [9.453, 10.297, 11.208], [4.822, 6.702, 12.666], [0.234, 2.953, 9.384], [8.124, 0.929, 5.265], [10.395, 7.284, 10.888], [2.004, 9.839, 19.992], [0.3, 1.807, 23.304], [0.301, 7.062, 23.302], [5.553, 2.96, 23.726], [10.352, 1.746, 17.74], [7.109, 5.854, 19.579], [9.054, 8.212, 23.727], [9.051, 9.647, 22.198], [0.26, 0.74, 19.581], [8.9, 4.54, 20.071], [2.046, 8.209, 23.728], [7.3, 7.063, 23.307], [7.3, 0.558, 21.718], [3.8, 0.558, 21.716], [2.051, 4.396, 22.206], [5.551, 8.211, 23.735], [9.051, 5.769, 23.676], [5.327, 3.266, 15.612], [7.455, 1.631, 17.907], [2.053, 4.948, 20.047], [5.865, 1.599, 16.505], [2.017, 8.788, 18.158], [7.479, 0.38, 19.553], [9.078, 9.813, 20.068], [7.304, 3.284, 21.911], [3.801, 5.809, 21.72], [0.304, 5.8, 21.723], [1.871, 9.668, 16.289], [0.302, 3.275, 21.913], [3.8, 7.06, 23.307], [5.548, 0.52, 23.672], [2.05, 9.645, 22.197], [2.042, 1.857, 19.347], [0.3, 8.524, 21.904], [2.053, 5.767, 23.677], [5.552, 4.4, 22.201], [3.87, 9.761, 18.156], [3.762, 0.734, 19.518], [5.632, 7.241, 20.194], [5.55, 9.648, 22.203], [9.054, 4.398, 22.205], [9.114, 8.336, 17.811], [5.577, 4.558, 20.096], [3.394, 7.39, 18.696], [0.097, 3.29, 14.99], [9.031, 1.844, 19.937], [2.049, 2.957, 23.734], [7.511, 4.618, 17.869], [3.801, 3.283, 21.916], [3.978, 5.958, 15.091], [0.171, 9.763, 18.192], [3.924, 5.681, 19.576], [5.833, 6.536, 17.834], [9.05, 0.517, 23.671], [3.802, 8.531, 21.918], [0.3, 0.55, 21.719], [4.748, 1.812, 18.252], [8.796, 6.993, 19.428], [7.3, 5.81, 21.723], [10.19, 1.392, 14.748], [5.35, 8.382, 18.631], [9.051, 2.959, 23.731], [5.549, 5.769, 23.675], [2.329, 0.662, 13.431], [7.301, 1.814, 23.3], [0.085, 5.829, 19.59], [7.3, 8.531, 21.916], [2.049, 0.515, 23.669], [3.8, 1.81, 23.302], [8.976, 3.135, 18.38], [5.578, 10.102, 20.06], [7.179, 1.6, 14.858], [1.998, 3.444, 17.987], [4.985, 0.051, 15.667], [8.722, 6.727, 16.66], [6.342, 9.08, 13.81], [1.675, 3.122, 16.108], [3.634, 8.386, 14.136], [5.173, 0.212, 12.434], [6.789, 3.574, 14.009], [8.559, 1.349, 13.523], [0.055, 0.191, 16.31], [9.138, 9.413, 16.12], [0.623, 7.281, 18.301], [9.178, 4.06, 16.204], [3.662, 4.599, 17.897], [3.219, 10.144, 14.858], [5.024, 5.099, 16.445], [7.226, 9.198, 18.243], [0.193, 4.33, 18.315], [8.584, 4.005, 11.028]]}, "structure_after_r2SCAN": {"cell_angstrom": [10.5, 10.5, 29.0], "elements": "O O O O O O Si O O O O Si O Si O O O O O O Si Si O O O Si O O Si Si O O Si O O O Si Si O O O Si O Si O Si O O O O O Si Si Si O O Si Si O Si O Si O Si O O O Si O O O Si O Hf Hf O O Hf O Hf Hf O O Hf O O Hf O O O O O Hf Hf Hf O O O O O O Hf O Hf O O O Hf O Hf O Hf Hf Hf O O Hf O O O O O O Hf O O O O O O O O Hf O O O Hf Hf O O Hf Hf O O Sc O O Ba O O O Sc Sc Sc O O O O Sc Sc O O Ba", "tags": "0111001010010010101010111001010000101100101101000110011100100100110111011222112211222222211111112221222212221112211111212111122211211221212221111111111111111111111", "positions_angstrom": [[5.513, 0.102, 5.578], [9.475, 0.654, 9.777], [10.241, 6.283, 12.152], [6.103, 6.836, 10.416], [1.048, 9.253, 6.342], [4.401, 6.578, 8.466], [4.353, 3.502, 9.724], [0.268, 1.223, 5.537], [8.632, 3.338, 13.482], [9.171, 1.807, 7.523], [7.974, 6.078, 5.409], [7.871, 5.237, 16.305], [6.774, 4.021, 6.387], [9.333, 6.546, 8.151], [6.925, 2.158, 11.976], [2.059, 8.61, 8.656], [9.746, 8.744, 10.831], [5.366, 3.629, 8.469], [9.517, 6.462, 9.742], [2.837, 3.448, 9.029], [5.114, 7.665, 9.413], [8.251, 4.642, 6.188], [4.42, 4.813, 10.693], [6.579, 4.876, 12.226], [0.724, 4.141, 13.367], [6.03, 10.327, 8.592], [4.247, 4.987, 6.424], [6.39, 0.31, 10.059], [10.263, 1.562, 8.676], [2.43, 8.664, 10.211], [8.074, 7.434, 7.596], [4.642, 2.486, 6.17], [9.298, 1.867, 5.903], [9.106, 3.44, 5.466], [0.039, 0.569, 12.062], [2.879, 0.58, 6.077], [5.765, 1.182, 11.349], [1.095, 5.329, 12.411], [4.71, 0.629, 8.052], [7.489, 8.835, 5.482], [6.75, 5.243, 15.151], [4.408, 0.924, 6.462], [1.47, 7.466, 10.743], [1.672, 0.739, 11.955], [7.22, 0.104, 7.539], [3.542, 6.854, 13.725], [5.75, 8.758, 8.355], [9.016, 5.047, 7.577], [2.831, 7.26, 6.521], [1.92, 2.138, 11.169], [2.109, 10.051, 10.925], [1.318, 0.357, 6.458], [1.547, 7.996, 7.248], [1.631, 3.309, 10.125], [2.244, 6.249, 12.987], [1.346, 4.69, 10.913], [7.268, 7.373, 6.163], [4.265, 6.544, 6.844], [8.169, 10.241, 12.163], [5.257, 3.793, 6.856], [1.049, 0.831, 7.995], [5.464, 5.758, 11.522], [5.643, 7.14, 6.202], [7.098, 10.354, 5.927], [4.702, 2.212, 10.597], [4.003, 8.358, 10.364], [0.276, 7.023, 7.531], [9.419, 10.286, 11.179], [4.774, 6.669, 12.655], [0.223, 2.966, 9.348], [8.124, 0.929, 5.265], [10.378, 7.29, 10.882], [1.666, 9.751, 19.82], [-0.063, 1.73, 23.132], [-0.062, 6.985, 23.13], [5.19, 2.883, 23.554], [9.99, 1.642, 17.583], [6.764, 5.796, 19.41], [8.692, 8.135, 23.555], [8.689, 9.57, 22.026], [-0.077, 0.667, 19.41], [8.537, 4.469, 19.9], [1.683, 8.133, 23.556], [6.937, 6.986, 23.135], [6.937, 0.481, 21.546], [3.437, 0.481, 21.544], [1.688, 4.319, 22.034], [5.188, 8.134, 23.563], [8.688, 5.692, 23.504], [5.091, 3.269, 15.443], [7.111, 1.612, 17.785], [1.714, 4.879, 19.864], [5.586, 1.605, 16.368], [1.689, 8.701, 17.981], [7.131, 0.327, 19.398], [8.726, 9.734, 19.876], [6.941, 3.207, 21.739], [3.438, 5.732, 21.548], [-0.059, 5.724, 21.551], [1.539, 9.549, 16.105], [-0.061, 3.198, 21.741], [3.437, 6.983, 23.135], [5.185, 0.443, 23.5], [1.687, 9.568, 22.025], [1.698, 1.778, 19.202], [-0.062, 8.448, 21.732], [1.691, 5.691, 23.505], [5.189, 4.324, 22.029], [3.514, 9.712, 17.963], [3.421, 0.657, 19.346], [5.256, 7.173, 20.014], [5.187, 9.571, 22.031], [8.692, 4.321, 22.033], [8.782, 8.297, 17.709], [5.228, 4.504, 19.922], [3.098, 7.31, 18.448], [-0.118, 3.247, 14.903], [8.701, 1.77, 19.795], [1.686, 2.88, 23.562], [7.191, 4.563, 17.686], [3.438, 3.206, 21.744], [3.829, 6.104, 15.09], [-0.152, 9.681, 18.022], [3.579, 5.645, 19.432], [5.64, 6.556, 17.643], [8.687, 0.44, 23.499], [3.439, 8.454, 21.746], [-0.063, 0.474, 21.547], [4.4, 1.757, 18.092], [8.442, 6.931, 19.284], [6.937, 5.733, 21.551], [10.001, 1.348, 14.625], [5.013, 8.339, 18.456], [8.688, 2.882, 23.559], [5.186, 5.692, 23.503], [2.267, 0.714, 13.405], [6.938, 1.737, 23.128], [-0.272, 5.742, 19.431], [6.937, 8.455, 21.744], [1.686, 0.438, 23.497], [3.437, 1.733, 23.13], [8.648, 3.059, 18.235], [5.217, 10.027, 19.889], [6.976, 1.602, 14.791], [1.739, 3.411, 17.907], [4.789, -0.01, 15.606], [8.534, 6.657, 16.55], [6.259, 9.071, 13.856], [1.432, 3.041, 16.046], [3.493, 8.438, 13.942], [5.14, 0.214, 12.416], [6.621, 3.565, 13.922], [8.354, 1.339, 13.446], [-0.274, 0.092, 16.151], [8.753, 9.36, 15.983], [0.297, 7.214, 18.212], [8.919, 3.993, 16.082], [3.412, 4.562, 17.753], [3.01, 10.099, 14.826], [4.828, 5.078, 16.356], [6.887, 9.173, 18.088], [-0.125, 4.236, 18.183], [8.611, 4.013, 11.034]]}, "run_times": ["melt and quench of 2 cells with the learned potential PET-MAD, 64 runs (163 atoms): 2,089 to 5,390 s each on 4 vCPUs (AMD EPYC, Intel Xeon).", "r²SCAN relaxation, 128 runs (163 atoms): 116 to 1,160 s each on 16 vCPUs (AMD EPYC, Intel Xeon).", "HSE06 single point, 4 runs (163 atoms): 442 to 1,558 s each on 16 vCPUs (AMD EPYC, Intel Xeon)."]}